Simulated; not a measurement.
{"formula": "KNaCu2Se2", "space_group": "P-3m1", "property": "refractive index and optical absorption", "method": {"name": "r²SCAN by independent particles, moved to HSE06's gap, without excitons, local fields, phonons or spin–orbit coupling", "program": "dft", "known_error": "In our tests on 54 crystals with direct gaps over 1.2 eV, it missed the refractive index measured below the gap by 3% on average, while Abbe numbers were about a quarter too high, and absorption near the edge was often only half the measured."}, "notes": ["The onsets share the error of HSE06's gap. In our tests on 80 compounds of Cu or Ag, HSE06 missed the measured gap by 0.35 eV on average, and was usually too narrow.", "The remaining notes are on the crystal's structure and ground state.", "r²SCAN puts Cu's and Ag's filled d levels too high, so such a compound's gap is typically 0.6 to 1.1 eV too narrow, and can close."], "caution": "Some of these results are doubtful; see the notes after them.", "structure": {"cell": {"a": 4.129, "c": 8.906}, "sites": [["K", "1a", 0, 0, 0], ["Na", "1b", 0, 0, 0.5], ["Cu", "2d", "1/3", "2/3", 0.2759], ["Se", "2d", "1/3", "2/3", 0.7287]], "relaxed_in": "r²SCAN", "starting_structure": "a calculated one from the Alexandria database"}, "values": {"refractive_index_at_long_wavelengths": 2.49, "electronic_permittivity": 6.19, "refractive_index_at_589_nm": 2.61, "refractive_index_at_589_nm_by_polarisation": {"across c": 2.8, "along c": 2.19}, "birefringence_at_long_wavelengths": 0.572, "birefringence_at_589_nm": 0.606, "abbe_number": null, "onset_of_direct_absorption_at_1_per_μm_eV": 1.26, "onset_above_band_gap_eV": 0.01, "onset_of_direct_absorption_at_10_per_μm_eV": 2.29, "direct_absorption_at_589_nm_per_μm": 7.4, "efficiency_of_an_ideal_solar_cell_0.5_μm_thick_by_direct_absorption_percent": 32.5}, "ground_state": {"method": "r²SCAN", "program": "dft", "energy_above_hull_meV_per_atom": 31, "magnetic_order": "none"}, "notes_on_the_results": {"notes": ["Every transition is moved up by 0.71 eV, which makes the least direct gap 1.26 eV, as in HSE06. That is also its band gap.", "The transition across r²SCAN's least direct gap, at Γ, is allowed: its Kane energy 2|p|²/m is 3.80 eV, as a mean over polarisations (5.7 across c and 0.00 along c). That is summed over the 2 transitions within about 0.03 eV of the lowest.", "Some polarisation reaches 1 per μm at 1.26 eV, and at 3.79 eV all of them do, a spread of 2.53 eV. By axis, it is first reached at 1.26 eV across c and 3.79 eV along c.", "Up to 8 eV, the mean ε₂, smoothed by 0.1 eV, has peaks of 2.5 at 2.4 eV, 7.9 at 4.4 eV, 7.2 at 5.3 eV and 6.1 at 7.3 eV.", "Light of 589 nm lies above the direct gap, so the index there is the real part of a complex one, which we haven't tested and which can change fast with the wavelength. The mean index doesn't rise from 656 nm to 486, where it is 2.59 and 2.45, so it has no Abbe number.", "Sunlight (AM1.5G) offers 37.2 mA/cm² above the band gap of 1.26 eV, of which a film 500 nm thick on a mirror, with no reflection at its front, absorbs 36.7. With only the radiative loss of a perfect absorber with that gap, a film's efficiency would be 32.5%. That is as uncertain as the absorption near the edge.", "The shift exceeds the gap that it corrects, so the strength of the absorption near the edge is uncertain."]}, "run_times": {"this_property": ["HSE06 single point with band energies (6 atoms, 144 k-points, bands at 1 k-point): 29 s on 16 vCPUs (Intel Xeon).", "r²SCAN single point with independent-particle optics (6 atoms, 243 k-points, 70 bands, k·p interpolation between the k-points): 32 s on 4 vCPUs (Intel Xeon).", "r²SCAN single point with independent-particle optics (6 atoms, 243 k-points, 1 k-point for the optics, 10 empty bands): 13 s on 4 vCPUs (Intel Xeon).", "Together these used 11 vCPU-minutes."]}}